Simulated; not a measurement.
{"formula": "V5Rh6Zn", "space_group": "Immm", "property": "relaxed structure and formation energy", "method": {"name": "r²SCAN", "program": "dft", "known_error": "On magnetic metals in our tests, it missed measured formation enthalpies by 0.08 eV per atom and volumes by 2% on average. Its competing phases and elements may have used any of our builds. Put on one zero, their energies agreed within 0.13 meV per atom in nine of ten, but about one magnetic run in fifty ended in another state."}, "notes": ["A learned potential took the relaxation's first steps, and DFT finished it. No distortion of lower symmetry was looked for, except any that an order of spins or orbitals brings, so the crystal may be unstable against one.", "The hull is built from a list of measured and predicted phases of these elements, in the same method. Most of those were relaxed by a learned potential and then loosely by DFT, which in a few left the potential's cell as it was.", "In our tests the cohesive energies of 22 transition metals missed by 0.4 eV per atom on average, and a compound carries its elements' errors in proportion.", "The states at the Fermi level are averaged over about 0.1 eV.", "A label such as V1 counts that element's sites, in the structure's order.", "The formation energy is relative to bcc V, fcc Rh and hcp Zn.", "Our list of phases has no other structure of this formula, so none was compared.", "r²SCAN can give a metal moments that are too large, or that the real one lacks, and can choose the wrong order."], "caution": "Some of these results are doubtful; see the notes after them.", "values": {"formation_energy_eV_per_atom": -0.442, "energy_above_hull_meV_per_atom": 22, "cohesive_energy_eV_per_atom": 5.23, "band_gap_eV": 0.0, "states_at_fermi_level_per_eV_per_atom": 0.53, "unenhanced_sommerfeld_coefficient_mJ_per_K2_per_mol_of_atoms": 1.25, "density_g_per_cm3": 9.63, "volume_Å3_per_atom": 13.47, "magnetic_order": "antiferromagnetic", "kind_of_order_is_decided_in_this_method": false, "net_moment_μB_per_formula_unit": 0.0, "dimensions_of_bonding": 3, "is_polar": false, "nearest_neighbours_Å": {"V–Rh": 2.51, "Rh–Zn": 2.55, "V–V": 2.64}, "neighbours": {"V1": "4 V at 2.64 Å and 8 Rh (4 at 2.69 and 4 at 2.73 Å) [cuboctahedron]", "V2": "8 Rh (2 at 2.51, 4 at 2.59 and 2 at 2.67 Å), 2 V at 2.80 Å and 2 Zn at 2.92 Å [cuboctahedron]", "V3": "8 Rh (2 at 2.55, 2 at 2.70 and 4 at 2.71 Å) and 4 V (2 at 2.64 and 2 at 2.80 Å) [cuboctahedron]", "Rh1": "6 V (2 at 2.55, 2 at 2.67 and 2 at 2.73 Å), 2 Zn at 2.55 Å and 4 Rh at 2.80 Å", "Rh2": "7 V at 2.51 to 2.71 Å, 1 Zn at 2.57 Å and 4 Rh (2 at 2.75 and 2 at 2.80 Å) [cuboctahedron]", "Zn": "8 Rh (4 at 2.55 and 4 at 2.57 Å) and 4 V at 2.92 Å [cuboctahedron]"}, "shortest_distances_of_other_pairs_Å": {"Zn–Zn": 3.98}, "lowest_mixture_of_other_formulas": [{"formula": "VRh", "space_group": "Cmmm", "share_of_atoms": 0.75, "formation_energy_eV_per_atom": -0.442, "structure_is_from": "the Materials Project"}, {"formula": "VRh3Zn2", "space_group": "Cmmm", "share_of_atoms": 0.25, "formation_energy_eV_per_atom": -0.531, "structure_is_by_analogy": true}], "energy_above_that_mixture_meV_per_atom": 22}, "structure": {"cell": {"a": 3.98, "b": 6.951, "c": 11.684}, "sites": [["V", "2a", 0, 0, 0], ["V", "4i", 0, 0, 0.3166], ["V", "4j", 0.5, 0, 0.1479], ["Rh", "4h", 0, 0.2301, 0.5], ["Rh", "8l", 0, 0.2633, 0.169], ["Zn", "2d", 0.5, 0, 0.5]], "relaxed_in": "r²SCAN", "before_relaxation": {"source": "a calculated one from the Alexandria database", "space_group": "Immm", "cell": {"a": 3.962, "b": 7.076, "c": 11.766}, "sites": [["V", "2a", 0, 0, 0], ["V", "4i", 0, 0, 0.3178], ["V", "4j", 0.5, 0, 0.1473], ["Rh", "4h", 0, 0.2331, 0.5], ["Rh", "8l", 0, 0.2595, 0.1688], ["Zn", "2d", 0.5, 0, 0.5]]}}, "notes_on_the_results": {"notes": ["The magnetic order is undecided, since the lowest states are too close to rank with confidence."]}, "run_times": {"relaxation_and_ground_state": ["The learned potential PET-OMat, first guess at the structure, which DFT may not use (12 atoms): 10 s on 4 vCPUs (AMD EPYC).", "r²SCAN single point (12 atoms, 72 k-points, spin-polarised): 3.9 min on 4 vCPUs (AMD EPYC).", "r²SCAN relaxation, 6 runs (spin-polarised): from 20 s (12 atoms, 540 k-points, 4 steps) to 2.2 min (24 atoms, 135 k-points, 7 steps) on 16 vCPUs (AMD EPYC), summing to 6.5 min.", "r²SCAN single point (12 atoms, 300 k-points, light settings): 13 s on 4 vCPUs (AMD EPYC).", "r²SCAN single point, 31 runs (spin-polarised): from 10 s (12 atoms, 300 k-points, light settings) to 2.4 min (24 atoms, 144 k-points, light settings) on 16 vCPUs (AMD EPYC), summing to 21 min.", "r²SCAN single point with band energies (24 atoms, 270 k-points, bands at 147 k-points, spin-polarised): 97 s on 16 vCPUs (AMD EPYC).", "Together these used 8.0 vCPU-hours."]}}